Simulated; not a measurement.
{"step": "CH3CHCH* → CH3CCH* + H*", "face": "NiSi(010)", "about": "Part of a network of reactions for the thermal atomic layer deposition of NiSi on itself. The slab was cut from the crystal at rev-vdW-DF2's lattice (a = 5.156, b = 3.364, c = 5.600 Å), and is 6.7 Å thick, with its lowest 40% of atoms held and Ni and Si outermost. In rev-vdW-DF2 its surface energy is 16% above that of the lowest face that was tried, (111), at chemical potentials midway between those of the film's equilibria with its two neighbouring solids. In rev-vdW-DF2's tests of this slab with Cl, CO and an adatom, a finer k-mesh than the energies' moved an energy of adsorption by up to 0.01 eV (0.9%), a wider cell (where the site was the same) by 0.05 eV (3.9%), and more held layers by 0.03 eV (2.3%), where the percentages are of those energies' mean size. Large adsorbates in the wide cell also shift the top atoms sideways, by up to 0.5 Å, which those tests don't cover. ", "method": "Plane-wave PAW DFT in our DFT code. rev-vdW-DF2 made the structures and vibrations, from starts that learned potentials proposed, and r²SCAN+rVV10, optB88-vdW and RPBE are single points on those structures. optB88-vdW is close kin to rev-vdW-DF2, so their agreement shows little, and RPBE has no dispersion, so it binds large fragments too weakly. A star marks what is adsorbed. Each fragment is alone in its cell on a clean face, where a film that grows is crowded and rough. Energies are electronic, with no zero-point energy unless they say so. The slab is Ni40Si40, with its lowest 32 atoms held, in a cell of 1.16 nm² by 22.5 Å, with a dipole correction. Its k-mesh is 2×2 shifted for structures and 3×3 shifted for energies, which are extrapolated from a Gaussian smearing of 0.2 eV. Each energy had a search for lower electronic states. rev-vdW-DF2's also tested for a magnet, and the other methods have spin only where it found one. Wavenumbers are with the slab held still, so by the reduced mass the stretch of a bond to one of its atoms is too low, by up to about half where that atom is much the lighter. Reactants and products are each at their lowest found, and apart, from runs that aren't among those timed here. Atoms count as bonded within 1.22 times the sum of their covalent radii plus 0.1 Å, and hollows of different stacking aren't told apart.", "search": "The learned potential PET-MAD began 18 scans and 40 guesses with the bonds half made, and refined the lowest, which it also tried at 24 other places. Another learned potential climbed from 32 copies of the lowest tops. DFT tried 2 of the lowest paths, and a lower one may exist. Moves between sites and conformers are taken to be faster than the step. One calculator jumped between all these structures, which is the likely cause of any warning on its trajectory's energy.", "known_errors": ["Against 15 barriers of small molecules on Ru, Rh, Ir and NiAl, derived from measurements (three are those of functionals that match molecular beams, one of them RPBE), the mean absolute error was 0.41 eV (46% of the mean size) in rev-vdW-DF2, 0.50 (55%) in r²SCAN+rVV10, 0.35 (39%) in optB88-vdW and 0.16 (18%) in RPBE. On average rev-vdW-DF2 put the 7 from the gas 0.56 eV (77%) too low, the 5 splittings on the surface 0.29 eV (31%) too low and the 3 recombinations 0.28 eV (22%) too high. In rev-vdW-DF2, 29 differences between them of over 0.2 eV (0.87 on average) were 58% off, and 86% had the right sign. So rev-vdW-DF2 missed our pass mark (0.2 eV and 25%, with differences under 50% off and 85% right in sign). RPBE met it. Trends between faces are barely tested. No measured case had a halogen, a precursor or a large ligand, or was on Mo or a silicide.", "A random 162 steps were searched again on PET-MAD alone, about three times as hard and from another seed. In rev-vdW-DF2 its top was over 0.1 eV lower (about 14% of a typical barrier) in 24, and that much higher in 11. Only 10 of the lower ones were converged saddles that lead to the products, and those were at most 0.5 eV lower.", "As a test of the program alone, VASP made r²SCAN+rVV10 single points on the same structures for 1099 steps of smaller fragments without spin. Its barriers differed from our DFT code's by a mean 0.004 eV (0.6% of their mean size), and by at most 0.03."], "outcome": "The top is a saddle that was converged on DFT's forces, with a negative curvature along its mode. DFT relaxations from its two sides gave the structures before and after it. Those could stop at 0.05 eV/Å, so either may be a shelf and no true minimum.", "top_above_the_reactants_eV": {"rev-vdW-DF2": 0.68, "r²SCAN+rVV10": 0.72, "optB88-vdW": 0.68, "RPBE": 0.72, "range": "0.04 eV, 6% of their mean size (0.04 eV without RPBE)"}, "reaction_energy_eV": {"rev-vdW-DF2": -0.14, "r²SCAN+rVV10": -0.22, "optB88-vdW": -0.16, "RPBE": -0.14, "range": "0.08 eV, 48% of their mean size (0.08 eV without RPBE)", "signs": "agree"}, "rates": {"about": "By transition-state theory, at kT/h over the highest in free energy of the top and the two sides, with no tunnelling, diffusion or count of equivalent paths. Where two fragments meet, a constant is per site, and is to be multiplied by both coverages. The adsorbate's atoms vibrate harmonically on a rigid slab, with imaginary modes and those under 50 cm⁻¹ raised to that, which understates the entropy of what is loosely bound.", "°C": [200, 300, 400], "forward": {"rev-vdW-DF2_zero_point_change_to_the_top_eV": -0.15, "rev-vdW-DF2_prefactor_over_the_top_at_300_°C_per_s": "5.9e+12", "log10_rate_constant_per_s": {"rev-vdW-DF2": [7.0, 8.1, 8.8], "r²SCAN+rVV10": [6.6, 7.7, 8.5], "optB88-vdW": [7.0, 8.1, 8.8], "RPBE": [6.7, 7.8, 8.6], "range": [0.4, 0.4, 0.3], "range_without_RPBE": [0.4, 0.4, 0.3]}}, "backward": {"rev-vdW-DF2_zero_point_change_to_the_top_eV": -0.07, "rev-vdW-DF2_prefactor_over_the_top_at_300_°C_per_s": "4.6e+12", "log10_rate_constant_per_s": {"rev-vdW-DF2": [4.6, 6.0, 7.0], "r²SCAN+rVV10": [3.3, 4.9, 6.1], "optB88-vdW": [4.4, 5.8, 6.9], "RPBE": [4.3, 5.8, 6.8], "range": [1.3, 1.1, 0.9], "range_without_RPBE": [1.3, 1.1, 0.9]}}}, "in_rev-vdW-DF2": {"apart": {"CH3CHCH*": "C to 1 Ni and 2 Si; C to 1 Si", "CH3CCH*": "C to 1 Ni and 1 Si (×2)", "H*": "H to 1 Si"}, "along_the_path": {"before": {"eV_against_the_top_on_the_structures_mesh": -0.6, "parting_C3–H4_Å": 1.11, "bonded": "C to 1 Ni and 1 Si; C to 1 Si"}, "top": {"eV_against_the_top_on_the_structures_mesh": 0.0, "parting_C3–H4_Å": 1.54, "bonded": "C to 1 Ni and 1 Si; C to 1 Si; H to 1 Si"}, "after": {"eV_against_the_top_on_the_structures_mesh": -0.78, "parting_C3–H4_Å": 3.2, "bonded": "C to 1 Si (×2); H to 1 Si"}}, "at_the_top": {"bonds_to_the_slab_Å": {"C1–Si(s)": [1.9], "C1–Ni(s)": [2.14], "C3–Si(s)": [1.91], "H4–Si(s)": [1.7]}, "own_bonds_Å": {"C1–H2": 1.1, "C1–C3": 1.42, "C3–C5": 1.51, "C5–H6": 1.1, "C5–H7": 1.1, "C5–H8": 1.1}, "bader_charge_e": -1.58, "bader_charges_e": {"C1": -0.77, "H2": 0.03, "C3": -0.63, "H4": -0.28, "C5": 0.03, "H6": 0.01, "H7": 0.02, "H8": 0.01}, "work_function_eV": {"clean": 5.01, "with_it": 4.61}, "d_band_centre_of_the_bonded_atoms_when_clean_eV": -1.77, "largest_move_of_a_slab_atom_Å": 0.17, "wavenumbers_cm-1": "1015i 121 174 208 238 310 416 491 645 764 852 932 971 1036 1147 1193 1309 1344 1420 1424 2918 2967 2981 2996", "structure_Å": "C1 0.00 0.00 1.44; H2 -0.49 -0.27 2.39; C3 1.00 1.01 1.52; H4 0.46 2.40 1.19; C5 1.59 1.36 2.87; H6 2.19 2.28 2.83; H7 2.26 0.54 3.20; H8 0.80 1.48 3.63; Si(s) -0.02 -1.31 0.06; Ni(s) -1.51 0.37 -0.02; Si(s) 2.10 1.21 -0.03; Si(s) -0.03 3.61 0.09"}}, "run_times": ["a search for a fragment's poses with the learned potential PET-MAD (88 atoms): 332 s on 16 vCPUs (Intel Xeon).", "a search for a step's saddles with the learned potential PET-MAD (88 atoms): 583 s on 16 vCPUs (Intel Xeon).", "rev-vdW-DF2 search for a saddle and its ends in our DFT code, with the learned potential PET-MAD choosing the steps (88 atoms): 1,332 s on 16 vCPUs (Intel Xeon).", "rev-vdW-DF2 relaxation of a slab in our DFT code (80 atoms): 40 s on 16 vCPUs (Intel Xeon).", "rev-vdW-DF2 single point on a slab in our DFT code, with a search for lower electronic states, 3 runs (80 to 88 atoms): 25 to 429 s each on 16 vCPUs (AMD EPYC, Intel Xeon).", "r²SCAN+rVV10 single point on a slab in our DFT code, with a search for lower electronic states, 2 runs (80 to 88 atoms): 243 to 295 s each on 16 vCPUs (Intel Xeon).", "optB88-vdW single point on a slab in our DFT code, with a search for lower electronic states, 2 runs (80 to 88 atoms): 48 to 82 s each on 16 vCPUs (Intel Xeon).", "RPBE single point on a slab in our DFT code, with a search for lower electronic states, 2 runs (80 to 88 atoms): 28 to 43 s each on 16 vCPUs (AMD EPYC).", "searches for saddles and their ends with a learned potential, and not DFT (88 atoms): 25 s on one shared H100.", "rev-vdW-DF2 force constants of an adsorbate by finite differences in our DFT code, 2 runs (88 atoms): 328 to 474 s each on 16 vCPUs (AMD EPYC, Intel Xeon)."]}